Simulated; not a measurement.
{"material": "Rh(111) on N-ended MoN(11−20) (δ-MoN structure)", "family": "metal films on conducting carbides and nitrides", "design": {"metal": "Rh(111)", "substrate": "MoN(11-20):N"}, "interface": "Rh(111) on N-ended MoN(11−20) (δ-MoN structure)", "metal_structure": "fcc", "model": "A clean film on a clean face, at 0 K. It is strained to a common cell with at least six of its atoms to a layer, and never to a smaller one or a multiple of that, even where the two lattices match, so it usually meets the face at many different sites. The work of adhesion is the work to part them, or twice the metal's surface energy if that is less. The contact angle follows from it by the Young–Dupré equation.", "method": "r²SCAN+rVV10 with PAW at 450 eV, in the DFT code. The learned potential PET-MAD searched for the face's reconstruction and the film's placing, and DFT relaxed the lowest that it found, with the ceramic's lower half held and the film's outer layers rigid. There is no dipole correction. Each material's crystal and surface energy, and an insulator's band edges, were calculated once beforehand, and aren't among this design's timed runs.", "check_against_measurements": {"summary": "The work of adhesion was compared with published wetting, mostly read at second hand (Samsonov 1980, Xiao 1996, Nicholas 1998, Frage 2002, and others). Nearly all is of liquid drops, whose works were divided by 0.78, the median ratio of the liquids' measured tensions to the calculated surface energies. Only six pairs on these crystals were scored, too few for a verdict. Changes between Ag, Cu, Co and Ni on TiN were 0.89 J/m² off, against 1.68 for predicting none. The one change of substrate was 2.7 J/m² off, against a single doubtful angle for Co on ZrN, so the least change is supported only for a change of metal. On TiN and TiC, Ag, Cu, Co and Sn came out 0.5 to 1.2 J/m² too high. Pairs that reacted in the laboratory or were disputed were left out, though some are allowed here, such as Co on TiC. The angle was not scored, and the height is unchecked. Those six are all on the rock salt structure. Two that were found later, Cu on Mo₂C and Ag on Ti₂SnC, were missed by 0.1 and 0.2 J/m². The second was calculated to wet fully, so its value is just twice silver's surface energy. The other structures are unchecked, as are films of Sb, Bi and compounds.", "properties": {"work of adhesion": {"bar": "missed, with an error in a change of 1.30 J/m² where at most 0.45 was allowed, on 4 independent changes where 8 were needed", "least_change_taken_as_resolved": "1.5 J/m²"}}}, "warnings": ["This face's ending names its highest atoms, or an ionic crystal's highest cation, which needn't make up its whole outer plane."], "caution": "Some of these results are doubtful; see the notes after them.", "work_of_adhesion_J_per_m2": 2.53, "work_to_part_J_per_m2": 2.53, "work_to_part_before_sides_relax_J_per_m2": 3.69, "work_to_part_by_PET_MAD_J_per_m2": 1.88, "given_back_as_sides_relax_J_per_m2": {"film": 0.55, "ceramic": 0.61}, "contact_angle_degrees": 93, "metal_surface_energy_J_per_m2": 2.67, "ceramic_surface_energy_mean_of_both_faces_J_per_m2": 2.89, "first_layer_above_highest_ceramic_atom_angstrom": 0.99, "first_layer_to_nearest_ceramic_atom": {"Rh–Mo": {"least_angstrom": 2.66, "mean_angstrom": 2.86, "film_atoms": 18, "film_atoms_near_the_least": 16, "near_means_within_angstrom": 0.35}, "Rh–N": {"least_angstrom": 1.91, "mean_angstrom": 2.12, "film_atoms": 18, "film_atoms_near_the_least": 16, "near_means_within_angstrom": 0.35}}, "in_the_top_angstrom_of_a_cell_of_the_bare_face": "2 N", "area_angstrom2": 111.6, "film_principal_strains": [0.0616, -0.06], "angle_as_laid_between_film_shortest_in_plane_bond_and_face_shortest_repeat_degrees": 0.0, "k_mesh": [5, 2, 1], "crystals": ["MoN is indexed in P63mc, with a = 5.723 Å, c = 5.630 Å, as DFT relaxed it. It started from the Crystallography Open Database's entry 1532798, which PET-MAD relaxed first."], "structure_relaxed_by_PET_MAD": {"cell_angstrom": [[0.0, -5.63, 0.0], [19.827, 0.0, 0.0], [0.0, 0.0, 27.044]], "elements": ["Mo", "Mo", "Mo", "Mo", "N", "N", "N", "N", "N", "N", "N", "N", "Mo", "Mo", "Mo", "Mo", "Mo", "Mo", "N", "N", "N", "N", "N", "N", "Mo", "Mo", "Mo", "Mo", "N", "N", "Mo", "Mo", "Mo", "Mo", "Mo", "Mo", "N", "N", "N", "N", "N", "N", "N", "N", "Mo", "Mo", "Mo", "Mo", "N", "N", "N", "N", "N", "N", "Mo", "Mo", "Mo", "Mo", "Mo", "Mo", "Mo", "Mo", "N", "N", "Mo", "Mo", "Mo", "Mo", "N", "N", "N", "N", "N", "N", "N", "N", "Mo", "Mo", "Mo", "Mo", "N", "N", "N", "N", "Mo", "Mo", "N", "N", "Mo", "Mo", "Mo", "Mo", "Mo", "Mo", "N", "N", "Rh", "Rh", "Rh", "Rh", "Rh", "Rh", "Rh", "Rh", "Rh", "Rh", "Rh", "Rh", "Rh", "Rh", "Rh", "Rh", "Rh", "Rh", "Rh", "Rh", "Rh", "Rh", "Rh", "Rh", "Rh", "Rh", "Rh", "Rh", "Rh", "Rh", "Rh", "Rh", "Rh", "Rh", "Rh", "Rh", "Rh", "Rh", "Rh", "Rh", "Rh", "Rh", "Rh", "Rh", "Rh", "Rh", "Rh", "Rh", "Rh", "Rh", "Rh", "Rh", "Rh", "Rh", "Rh", "Rh", "Rh", "Rh", "Rh", "Rh", "Rh", "Rh", "Rh", "Rh", "Rh", "Rh", "Rh", "Rh", "Rh", "Rh", "Rh", "Rh"], "positions_angstrom": [[12.387, -2.884, 12.534], [2.252, -2.905, 12.468], [17.369, -0.031, 12.543], [7.646, -0.102, 12.522], [15.77, -1.31, 12.536], [5.999, -1.272, 12.362], [13.927, -4.151, 12.399], [3.901, -4.066, 12.343], [17.504, -4.093, 13.828], [8.293, -4.314, 13.715], [12.937, -1.429, 13.81], [1.845, -1.445, 13.662], [12.468, 0.026, 12.495], [2.477, 0.041, 12.525], [17.291, -2.722, 12.446], [7.46, -2.823, 12.548], [14.978, -2.789, 11.167], [5.128, -2.776, 11.247], [13.208, -1.492, 11.128], [3.269, -1.495, 11.176], [16.54, -4.3, 11.171], [6.661, -4.328, 11.213], [10.872, -4.255, 12.52], [0.725, -4.229, 12.521], [-0.016, 0.029, 11.159], [9.988, 0.036, 11.158], [19.745, -2.777, 11.134], [9.957, -2.859, 11.203], [18.858, -1.359, 12.296], [9.091, -1.45, 12.31], [14.745, -5.607, 11.155], [4.8, -5.589, 11.237], [17.249, -2.809, 9.722], [7.346, -2.819, 9.769], [12.486, -5.622, 9.735], [2.577, -5.619, 9.76], [10.704, -1.39, 9.767], [0.79, -1.36, 9.75], [19.034, -4.192, 9.746], [9.142, -4.19, 9.765], [14.03, -4.168, 9.706], [4.146, -4.177, 9.723], [15.714, -1.347, 9.716], [5.78, -1.368, 9.73], [17.416, -5.621, 9.601], [7.503, -5.621, 9.601], [12.324, -2.806, 9.601], [2.41, -2.806, 9.601], [18.174, -1.539, 8.288], [8.261, -1.539, 8.288], [11.565, -4.354, 8.288], [1.652, -4.354, 8.288], [16.521, -4.176, 8.288], [6.608, -4.176, 8.288], [10.049, -2.806, 8.288], [0.136, -2.806, 8.288], [14.87, -0.02, 8.288], [4.957, -0.02, 8.288], [14.87, -2.835, 8.288], [4.957, -2.835, 8.288], [19.691, -5.621, 8.288], [9.777, -5.621, 8.288], [13.218, -1.361, 8.288], [3.305, -1.361, 8.288], [12.362, -2.816, 6.882], [2.448, -2.816, 6.882], [17.377, -0.001, 6.88], [7.464, -0.001, 6.88], [15.754, -1.372, 6.889], [5.84, -1.372, 6.889], [13.986, -4.188, 6.888], [4.072, -4.188, 6.888], [18.964, -4.133, 6.86], [9.051, -4.133, 6.86], [10.774, -1.318, 6.861], [0.861, -1.318, 6.861], [12.428, -5.617, 6.649], [2.514, -5.617, 6.649], [17.312, -2.8, 6.65], [7.398, -2.8, 6.65], [13.339, -1.473, 5.532], [3.426, -1.473, 5.532], [11.457, -4.289, 5.5], [1.543, -4.289, 5.5], [14.985, -2.859, 5.676], [5.072, -2.859, 5.676], [16.4, -4.289, 5.532], [6.487, -4.289, 5.532], [19.663, -0.094, 5.665], [9.75, -0.094, 5.665], [0.164, -2.909, 5.664], [10.077, -2.909, 5.664], [14.755, -0.044, 5.676], [4.842, -0.044, 5.676], [18.282, -1.473, 5.5], [8.369, -1.473, 5.5], [22.92, -10.582, 15.211], [22.888, -7.744, 15.109], [24.744, -6.265, 13.924], [24.729, -9.085, 13.934], [26.701, -7.45, 15.065], [28.952, -5.915, 14.962], [26.636, -10.301, 15.05], [28.967, -8.653, 15.008], [31.133, -7.208, 14.901], [33.544, -5.582, 15.03], [31.155, -10.019, 14.714], [33.507, -8.518, 15.017], [35.771, -6.948, 14.66], [38.091, -5.471, 15.049], [35.715, -9.76, 14.965], [38.128, -8.182, 15.035], [20.427, -6.697, 15.06], [20.543, -9.606, 14.611], [20.889, -10.742, 17.122], [20.82, -8.115, 17.154], [23.026, -6.443, 17.31], [23.078, -9.165, 17.315], [25.192, -7.704, 17.111], [27.422, -6.072, 17.216], [25.148, -10.558, 17.095], [27.428, -8.89, 17.218], [29.662, -7.304, 17.147], [31.868, -5.748, 17.159], [29.644, -10.154, 17.181], [31.838, -8.652, 17.162], [34.052, -7.069, 17.206], [36.26, -5.57, 17.154], [34.104, -9.835, 17.189], [36.301, -8.247, 17.143], [38.523, -6.734, 17.231], [38.455, -9.599, 17.246], [19.324, -5.306, 19.356], [19.324, -8.121, 19.356], [21.527, -6.557, 19.356], [21.527, -9.372, 19.356], [23.73, -7.808, 19.356], [25.933, -6.244, 19.356], [23.73, -10.623, 19.356], [25.933, -9.059, 19.356], [28.136, -7.495, 19.356], [30.338, -5.931, 19.356], [28.136, -10.31, 19.356], [30.338, -8.746, 19.356], [32.541, -7.182, 19.356], [34.744, -5.618, 19.356], [32.541, -9.997, 19.356], [34.744, -8.434, 19.356], [36.947, -6.87, 19.356], [36.947, -9.684, 19.356], [22.261, -10.727, 21.544], [22.261, -7.912, 21.544], [24.464, -6.348, 21.544], [24.464, -9.163, 21.544], [26.667, -7.6, 21.544], [28.87, -6.036, 21.544], [26.667, -10.414, 21.544], [28.87, -8.85, 21.544], [31.073, -7.287, 21.544], [33.276, -5.723, 21.544], [31.073, -10.102, 21.544], [33.276, -8.538, 21.544], [35.479, -6.974, 21.544], [37.682, -5.41, 21.544], [35.479, -9.789, 21.544], [37.682, -8.225, 21.544], [20.058, -6.661, 21.544], [20.058, -9.476, 21.544]]}, "structure_relaxed_by_DFT": {"cell_angstrom": [[0.0, -5.63, 0.0], [19.827, 0.0, 0.0], [0.0, 0.0, 27.044]], "elements": ["Mo", "Mo", "Mo", "Mo", "N", "N", "N", "N", "N", "N", "N", "N", "Mo", "Mo", "Mo", "Mo", "Mo", "Mo", "N", "N", "N", "N", "N", "N", "Mo", "Mo", "Mo", "Mo", "N", "N", "Mo", "Mo", "Mo", "Mo", "Mo", "Mo", "N", "N", "N", "N", "N", "N", "N", "N", "Mo", "Mo", "Mo", "Mo", "N", "N", "N", "N", "N", "N", "Mo", "Mo", "Mo", "Mo", "Mo", "Mo", "Mo", "Mo", "N", "N", "Mo", "Mo", "Mo", "Mo", "N", "N", "N", "N", "N", "N", "N", "N", "Mo", "Mo", "Mo", "Mo", "N", "N", "N", "N", "Mo", "Mo", "N", "N", "Mo", "Mo", "Mo", "Mo", "Mo", "Mo", "N", "N", "Rh", "Rh", "Rh", "Rh", "Rh", "Rh", "Rh", "Rh", "Rh", "Rh", "Rh", "Rh", "Rh", "Rh", "Rh", "Rh", "Rh", "Rh", "Rh", "Rh", "Rh", "Rh", "Rh", "Rh", "Rh", "Rh", "Rh", "Rh", "Rh", "Rh", "Rh", "Rh", "Rh", "Rh", "Rh", "Rh", "Rh", "Rh", "Rh", "Rh", "Rh", "Rh", "Rh", "Rh", "Rh", "Rh", "Rh", "Rh", "Rh", "Rh", "Rh", "Rh", "Rh", "Rh", "Rh", "Rh", "Rh", "Rh", "Rh", "Rh", "Rh", "Rh", "Rh", "Rh", "Rh", "Rh", "Rh", "Rh", "Rh", "Rh", "Rh", "Rh"], "positions_angstrom": [[12.406, -2.879, 12.52], [2.235, -2.922, 12.468], [17.318, -0.005, 12.535], [7.641, -0.108, 12.512], [15.762, -1.305, 12.557], [6.0, -1.294, 12.386], [13.905, -4.15, 12.384], [3.892, -4.062, 12.392], [17.557, -4.075, 13.834], [8.357, -4.352, 13.747], [12.962, -1.422, 13.805], [1.884, -1.444, 13.678], [12.496, 0.02, 12.501], [2.509, 0.021, 12.548], [17.225, -2.728, 12.453], [7.434, -2.855, 12.584], [14.957, -2.782, 11.148], [5.129, -2.788, 11.244], [13.194, -1.494, 11.118], [3.261, -1.512, 11.191], [16.533, -4.297, 11.152], [6.658, -4.339, 11.23], [10.913, -4.274, 12.522], [0.746, -4.261, 12.508], [-0.02, 0.016, 11.156], [10.005, -0.003, 11.188], [19.712, -2.78, 11.136], [9.956, -2.87, 11.171], [18.812, -1.381, 12.281], [9.034, -1.52, 12.259], [14.755, -5.603, 11.144], [4.789, -5.598, 11.233], [17.238, -2.807, 9.729], [7.33, -2.816, 9.809], [12.482, -5.622, 9.742], [2.596, -5.623, 9.783], [10.694, -1.374, 9.749], [0.784, -1.35, 9.757], [19.034, -4.193, 9.749], [9.143, -4.198, 9.771], [14.033, -4.165, 9.714], [4.159, -4.173, 9.734], [15.699, -1.35, 9.724], [5.761, -1.369, 9.741], [17.416, -5.621, 9.601], [7.503, -5.621, 9.601], [12.324, -2.806, 9.601], [2.41, -2.806, 9.601], [18.174, -1.539, 8.288], [8.261, -1.539, 8.288], [11.565, -4.354, 8.288], [1.652, -4.354, 8.288], [16.521, -4.176, 8.288], [6.608, -4.176, 8.288], [10.049, -2.806, 8.288], [0.136, -2.806, 8.288], [14.87, -0.02, 8.288], [4.957, -0.02, 8.288], [14.87, -2.835, 8.288], [4.957, -2.835, 8.288], [19.691, -5.621, 8.288], [9.777, -5.621, 8.288], [13.218, -1.361, 8.288], [3.305, -1.361, 8.288], [12.362, -2.816, 6.882], [2.448, -2.816, 6.882], [17.377, -0.001, 6.88], [7.464, -0.001, 6.88], [15.754, -1.372, 6.889], [5.84, -1.372, 6.889], [13.986, -4.188, 6.888], [4.072, -4.188, 6.888], [18.964, -4.133, 6.86], [9.051, -4.133, 6.86], [10.774, -1.318, 6.861], [0.861, -1.318, 6.861], [12.428, -5.617, 6.649], [2.514, -5.617, 6.649], [17.312, -2.8, 6.65], [7.398, -2.8, 6.65], [13.339, -1.473, 5.532], [3.426, -1.473, 5.532], [11.457, -4.289, 5.5], [1.543, -4.289, 5.5], [14.985, -2.859, 5.676], [5.072, -2.859, 5.676], [16.4, -4.289, 5.532], [6.487, -4.289, 5.532], [19.663, -0.094, 5.665], [9.75, -0.094, 5.665], [0.164, -2.909, 5.664], [10.077, -2.909, 5.664], [14.755, -0.044, 5.676], [4.842, -0.044, 5.676], [18.282, -1.473, 5.5], [8.369, -1.473, 5.5], [22.958, -10.534, 15.202], [22.918, -7.677, 15.106], [24.772, -6.18, 13.906], [24.729, -9.016, 13.931], [26.729, -7.4, 15.021], [28.981, -5.888, 14.918], [26.66, -10.23, 14.994], [29.01, -8.588, 14.952], [31.179, -7.162, 14.897], [33.555, -5.553, 15.014], [31.184, -9.986, 14.69], [33.519, -8.524, 14.994], [35.751, -6.95, 14.674], [38.087, -5.491, 15.015], [35.742, -9.747, 14.926], [38.131, -8.163, 15.0], [20.432, -6.711, 15.048], [20.571, -9.623, 14.608], [20.945, -10.741, 17.097], [20.893, -8.052, 17.175], [23.099, -6.395, 17.301], [23.126, -9.157, 17.29], [25.249, -7.677, 17.081], [27.486, -6.048, 17.198], [25.227, -10.512, 17.108], [27.494, -8.854, 17.189], [29.715, -7.292, 17.128], [31.925, -5.73, 17.152], [29.698, -10.125, 17.153], [31.904, -8.612, 17.154], [34.12, -7.031, 17.168], [36.331, -5.519, 17.156], [34.155, -9.818, 17.174], [36.355, -8.252, 17.143], [38.567, -6.728, 17.205], [38.524, -9.564, 17.198], [19.384, -5.292, 19.326], [19.384, -8.107, 19.326], [21.587, -6.543, 19.326], [21.587, -9.358, 19.326], [23.79, -7.794, 19.326], [25.993, -6.23, 19.326], [23.79, -10.609, 19.326], [25.993, -9.045, 19.326], [28.196, -7.481, 19.326], [30.399, -5.917, 19.326], [28.196, -10.296, 19.326], [30.399, -8.732, 19.326], [32.602, -7.168, 19.326], [34.805, -5.605, 19.326], [32.602, -9.983, 19.326], [34.805, -8.42, 19.326], [37.008, -6.856, 19.326], [37.008, -9.671, 19.326], [22.322, -10.713, 21.513], [22.322, -7.898, 21.513], [24.525, -6.334, 21.513], [24.525, -9.149, 21.513], [26.728, -7.586, 21.513], [28.93, -6.022, 21.513], [26.728, -10.4, 21.513], [28.93, -8.837, 21.513], [31.133, -7.273, 21.513], [33.336, -5.709, 21.513], [31.133, -10.088, 21.513], [33.336, -8.524, 21.513], [35.539, -6.96, 21.513], [37.742, -5.396, 21.513], [35.539, -9.775, 21.513], [37.742, -8.211, 21.513], [20.119, -6.647, 21.513], [20.119, -9.462, 21.513]]}, "notes_on_the_results": {"warnings": ["The first layer has been pulled out of shape. For 2 of its 18 Rh, the nearest atom of the film's other layers is 3.46 to 3.48 Å away, against 2.64 Å as it was laid. Parting the film just behind that layer wasn't calculated."]}, "run_times": ["search of a film's placings with PET-MAD (168 atoms): 264 s on 16 vCPUs (AMD EPYC).", "r²SCAN+rVV10 relaxation of a slab, 6 runs (72 to 168 atoms): 60 to 2,126 s each on 16 vCPUs (AMD EPYC, Intel Xeon)."]}